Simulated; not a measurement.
{"formula": "Ba4BiSe2", "space_group": "I4_1/amd", "property": "band gap", "method": {"name": "HSE06, without phonons or spin–orbit coupling", "program": "dft", "known_error": "In our tests HSE06 left no gap in two magnets that are measured to have one of about 1 eV or more."}, "notes": ["The calculation keeps the crystal's symmetry, so it could miss a gap that needs orbitals or charges to order, or atoms to pair."], "caution": "The crystal's structure or ground state is in some doubt; see the notes after the results.", "values": {"band_gap_eV": 0.0}, "structure": {"origin_choice": 2, "cell": {"a": 10.62, "c": 10.361}, "sites": [["Ba", "16h", 0, 0.0691, 0.1982], ["Bi", "4a", 0, 0.75, 0.125], ["Se", "8d", 0, 0, 0.5]], "relaxed_in": "r²SCAN+rVV10", "starting_structure": "a calculated one from the Alexandria database"}, "ground_state": {"method": "r²SCAN+rVV10", "program": "dft", "energy_above_hull_meV_per_atom": 104, "band_gap_eV": 0.0, "band_gap_with_spin_orbit_eV": 0.0, "magnetic_order": "ferromagnetic"}, "notes_on_the_results": {"notes": ["It isn't counted as a half-metal in HSE06: the minority spin has a gap of 1.81 eV, but the Fermi level lies at or beyond its upper edge.", "The remaining notes are on the crystal's structure and ground state.", "DFT often gives a metal weak moments that the real one lacks, so this one's may not be real."]}, "run_times": {"this_property": ["HSE06 single point with band energies (14 atoms, 3×3×3 k-mesh, bands at 8 k-points, spin-polarised): 54 s on 16 vCPUs (AMD EPYC)."]}}